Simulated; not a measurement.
{"material": "amorphous Ga₀.₉Lu₀.₁O₁.₅ on 4H-SiC", "family": "amorphous insulators on GaN and silicon carbide", "design": {"channel": "4H-SiC", "host": "Ga", "guest": "Lu", "share": 0.1, "nitrogen": 0}, "what": "one cell of amorphous Ga₀.₉Lu₀.₁O₁.₅", "formula": "Ga43Lu5O72", "method": "Quenched from the melt with the learned potential PET-MAD, which also gave the vibrations, and relaxed with its cell in r²SCAN (our DFT code). The gap with vibrations is from one snapshot, so its difference from the gap at rest is noisy. A gap is at Γ. It passes over one filled level for every 20 anions, and up to as many empty ones that are spread over fewer than ten atoms. The optical permittivity is from r²SCAN in VASP.", "check_against_measurements": {"summary": "Barriers for holes were compared with 18 photoemission values from three groups, mostly of simple oxides on GaN. A change of insulator within one group's values was 0.63 eV off, against 1.03 eV for predicting no change, but among the metal oxides alone it was hardly better than predicting no change. Barriers for electrons failed the same check (1.6 eV off, no better than no change), and oxynitrides, the interface's own dipole and the other properties are unchecked.", "properties": {"barrier for holes": {"bar": "missed, with an error in a change of 0.63 eV, where 0.5 was allowed and predicting no change gives 1.03", "least_change_taken_as_resolved": "0.65 eV"}}, "failed": {"barrier for electrons": "an error in a change of 1.63 eV, against a bar of 0.50 and 1.60 for predicting no change"}}, "known_limit": "Against 12 measured cases on GaN and SiC, ten of this method's conduction edges were within about 0.8 eV, as often high as low. MgO's was about 3 eV too low, and that of an oxide of Al and Ti 1.5 eV too high. So a change in the barrier for electrons between insulators was no better than predicting none.", "caveats": ["By our own rule, a cell is partly crystallised if its cations' strongest Bragg peak is over half a perfect crystal's. Glassy ones have 0.15 to 0.4 of it, and some lie between.", "The hybrid's gaps of these glasses can miss those of real films by about 2 eV either way. Silica's is 9.9 eV against a measured 8.9 (Afanas'ev and Stesmans, 2000), and MgO's barriers on GaN are 2.3 eV for holes and 0.1 for electrons, against a measured 1.2 and 2.8 (Supardan and colleagues, 2019)."], "quench_ps": 14.4, "partly_crystallised": false, "density_g_cm3": 5.446, "optical_permittivity_zz": 3.353, "gap_ev": {"r2scan": 2.756, "hse06": 3.924, "dielectric_dependent_pbe0": 5.15, "dielectric_dependent_pbe0_with_vibrations": 4.927}, "cations": {"Ga": {"anions_around": 4.349, "median_bond_angstrom": 1.873}, "Lu": {"anions_around": 6.2, "median_bond_angstrom": 2.255}}, "largest_force_left_ev_angstrom": 0.045, "structure_from_learned_potential": {"lattice_angstrom": [[11.48, 0.0, 0.0], [0.0, 11.48, 0.0], [0.0, 0.0, 11.48]], "sites_fractional": [["O", 0.3483, 0.4828, 0.9891], ["O", 0.1251, 0.3032, 0.6575], ["O", 0.0905, 0.6843, 0.3851], ["O", 0.7748, 0.6086, 0.7872], ["Ga", 0.3526, 0.605, 0.2826], ["O", 0.0377, 0.5589, 0.9177], ["Ga", 0.6616, 0.535, 0.8911], ["O", 0.8865, 0.1287, 0.2476], ["Ga", 0.1824, 0.4107, 0.2468], ["O", 0.0815, 0.0646, 0.7584], ["O", 0.4995, 0.579, 0.2356], ["O", 0.888, 0.9466, 0.7315], ["Ga", 0.0042, 0.305, 0.7764], ["O", 0.9106, 0.6813, 0.2686], ["Ga", 0.6348, 0.5621, 0.4066], ["O", 0.0412, 0.4822, 0.2356], ["Ga", 0.6206, 0.1383, 0.5415], ["Ga", 0.4238, 0.931, 0.109], ["Ga", 0.0707, 0.6395, 0.2262], ["Ga", 0.8948, 0.5278, 0.8636], ["Ga", 0.4859, 0.3901, 0.9775], ["O", 0.4513, 0.0978, 0.1244], ["Ga", 0.0, 0.5781, 0.4794], ["Ga", 0.602, 0.4237, 0.2093], ["O", 0.7247, 0.5259, 0.2691], ["Ga", 0.6783, 0.0261, 0.9609], ["Ga", 0.8023, 0.294, 0.0147], ["O", 0.5009, 0.8986, 0.2546], ["Ga", 0.1469, 0.6046, 0.8216], ["O", 0.9232, 0.2258, 0.9019], ["O", 0.4581, 0.8996, 0.5318], ["Ga", 0.7369, 0.9224, 0.685], ["O", 0.4826, 0.3162, 0.1336], ["O", 0.8976, 0.8878, 0.1497], ["O", 0.7601, 0.932, 0.3465], ["O", 0.9176, 0.6942, 0.5599], ["Ga", 0.7807, 0.6518, 0.6306], ["Ga", 0.1719, 0.8252, 0.9882], ["O", 0.6139, 0.1345, 0.3822], ["O", 0.537, 0.9258, 0.9944], ["O", 0.4725, 0.7746, 0.7567], ["O", 0.1099, 0.294, 0.3439], ["Ga", 0.9234, 0.0799, 0.8238], ["Ga", 0.2236, 0.4307, 0.6221], ["O", 0.125, 0.3037, 0.9006], ["O", 0.1756, 0.847, 0.5411], ["O", 0.9743, 0.9663, 0.5084], ["O", 0.5604, 0.4177, 0.3784], ["O", 0.5351, 0.088, 0.6698], ["O", 0.6802, 0.7807, 0.634], ["O", 0.7877, 0.4377, 0.9438], ["Ga", 0.1264, 0.961, 0.4485], ["Ga", 0.6629, 0.8995, 0.2237], ["O", 0.638, 0.2848, 0.6073], ["O", 0.9029, 0.1957, 0.6836], ["O", 0.3726, 0.3789, 0.5817], ["O", 0.2601, 0.9299, 0.0731], ["O", 0.9212, 0.4325, 0.7286], ["O", 0.6, 0.6788, 0.9423], ["Lu", 0.4819, 0.28, 0.7167], ["Ga", 0.2646, 0.3764, 0.8972], ["Ga", 0.4144, 0.3793, 0.4265], ["Lu", 0.063, 0.8822, 0.701], ["O", 0.3925, 0.2824, 0.8895], ["Ga", 0.5642, 0.8177, 0.8777], ["O", 0.8474, 0.2106, 0.4512], ["Ga", 0.5959, 0.1801, 0.1262], ["O", 0.1802, 0.1002, 0.5055], ["O", 0.2335, 0.5862, 0.1735], ["O", 0.2986, 0.4698, 0.3528], ["O", 0.6641, 0.1915, 0.9715], ["O", 0.254, 0.7062, 0.9117], ["O", 0.849, 0.6596, 0.0242], ["O", 0.8437, 0.021, 0.9594], ["Lu", 0.9286, 0.3259, 0.3016], ["O", 0.2543, 0.0946, 0.255], ["Ga", 0.1786, 0.1516, 0.6674], ["Ga", 0.2225, 0.6974, 0.4953], ["Ga", 0.5175, 0.7548, 0.5985], ["Ga", 0.3106, 0.767, 0.7272], ["O", 0.6895, 0.034, 0.1361], ["O", 0.7426, 0.0336, 0.5712], ["O", 0.3217, 0.7395, 0.3624], ["Ga", 0.7628, 0.1017, 0.3441], ["Ga", 0.3539, 0.2136, 0.1823], ["O", 0.7074, 0.2959, 0.1727], ["Ga", 0.3131, 0.6273, 0.0393], ["O", 0.6719, 0.7476, 0.1737], ["Ga", 0.8927, 0.0948, 0.5601], ["O", 0.938, 0.3113, 0.1089], ["O", 0.219, 0.3017, 0.1259], ["O", 0.7101, 0.5337, 0.547], ["Ga", 0.4563, 0.8243, 0.3873], ["Ga", 0.2198, 0.1895, 0.3813], ["O", 0.1524, 0.7185, 0.7165], ["Ga", 0.5533, 0.6606, 0.1011], ["O", 0.0887, 0.931, 0.2976], ["O", 0.5936, 0.4979, 0.0559], ["Lu", 0.9246, 0.8464, 0.3424], ["O", 0.665, 0.9329, 0.826], ["O", 0.3328, 0.1548, 0.6762], ["Lu", 0.8084, 0.3636, 0.5847], ["O", 0.4126, 0.7428, 0.0892], ["Ga", 0.1546, 0.0065, 0.1733], ["O", 0.557, 0.7024, 0.4437], ["O", 0.1514, 0.549, 0.545], ["O", 0.5595, 0.4253, 0.8333], ["Ga", 0.7943, 0.6375, 0.173], ["O", 0.2863, 0.9243, 0.7365], ["Ga", 0.9434, 0.7871, 0.0294], ["Ga", 0.8948, 0.0438, 0.1126], ["O", 0.056, 0.0876, 0.0765], ["O", 0.3668, 0.2472, 0.3508], ["O", 0.2427, 0.4835, 0.7747], ["Ga", 0.0686, 0.2493, 0.0418], ["O", 0.3581, 0.6839, 0.5947], ["O", 0.9199, 0.4436, 0.4541], ["O", 0.0369, 0.85, 0.9062], ["O", 0.0865, 0.7491, 0.1061], ["Ga", 0.3985, 0.0064, 0.6548]]}, "structure_after_r2scan": {"lattice_angstrom": [[12.019, -0.19, 0.183], [-0.19, 11.183, -0.094], [0.183, -0.094, 11.406]], "sites_fractional": [["O", 0.3734, 0.4975, 0.9908], ["O", 0.1389, 0.2889, 0.6483], ["O", 0.098, 0.6634, 0.39], ["O", 0.7739, 0.5973, 0.786], ["Ga", 0.3526, 0.6073, 0.2856], ["O", 0.0084, 0.6111, 0.8832], ["Ga", 0.667, 0.5326, 0.8958], ["O", 0.8911, 0.1043, 0.2485], ["Ga", 0.1887, 0.4198, 0.2376], ["O", 0.079, 0.0264, 0.7214], ["O", 0.4895, 0.5783, 0.2246], ["O", 0.8808, 0.9231, 0.7326], ["Ga", 0.0053, 0.2954, 0.7288], ["O", 0.9082, 0.6951, 0.2745], ["Ga", 0.634, 0.5669, 0.4173], ["O", 0.0443, 0.4744, 0.2222], ["Ga", 0.6213, 0.1403, 0.5438], ["Ga", 0.4201, 0.9277, 0.109], ["Ga", 0.0588, 0.6401, 0.2338], ["Ga", 0.8911, 0.5169, 0.8505], ["Ga", 0.4905, 0.3896, 0.9814], ["O", 0.4483, 0.0956, 0.1331], ["Ga", 0.0112, 0.5715, 0.4976], ["Ga", 0.5941, 0.4318, 0.2173], ["O", 0.7135, 0.5365, 0.2764], ["Ga", 0.681, 0.0349, 0.9623], ["Ga", 0.7723, 0.3042, 0.0381], ["O", 0.4936, 0.8994, 0.2602], ["Ga", 0.1495, 0.5922, 0.8348], ["O", 0.0055, 0.2088, 0.8631], ["O", 0.4695, 0.903, 0.542], ["Ga", 0.7366, 0.9222, 0.6874], ["O", 0.4899, 0.3185, 0.1406], ["O", 0.8966, 0.8908, 0.114], ["O", 0.7433, 0.9354, 0.3413], ["O", 0.9349, 0.6826, 0.5989], ["Ga", 0.7847, 0.6564, 0.6361], ["Ga", 0.1657, 0.8237, 0.9891], ["O", 0.6142, 0.1397, 0.3833], ["O", 0.5416, 0.931, 0.0003], ["O", 0.4753, 0.7568, 0.7641], ["O", 0.1156, 0.2924, 0.3339], ["Ga", 0.9399, 0.0638, 0.8046], ["Ga", 0.2328, 0.4298, 0.6375], ["O", 0.1213, 0.3888, 0.9705], ["O", 0.1581, 0.8384, 0.5442], ["O", 0.9572, 0.963, 0.4789], ["O", 0.5488, 0.4276, 0.3849], ["O", 0.5342, 0.1018, 0.6763], ["O", 0.6803, 0.7758, 0.6354], ["O", 0.7879, 0.421, 0.9298], ["Ga", 0.1102, 0.946, 0.4437], ["Ga", 0.6455, 0.9038, 0.2251], ["O", 0.637, 0.2944, 0.6052], ["O", 0.9032, 0.1784, 0.6723], ["O", 0.3764, 0.3906, 0.5912], ["O", 0.2585, 0.9273, 0.0717], ["O", 0.9228, 0.4252, 0.7132], ["O", 0.6068, 0.682, 0.9413], ["Lu", 0.4776, 0.2882, 0.7188], ["Ga", 0.2692, 0.3747, 0.9478], ["Ga", 0.4066, 0.3866, 0.4322], ["Lu", 0.0397, 0.8321, 0.699], ["O", 0.3879, 0.2838, 0.8985], ["Ga", 0.5615, 0.8203, 0.8801], ["O", 0.8395, 0.2146, 0.4414], ["Ga", 0.5864, 0.1784, 0.1358], ["O", 0.1734, 0.0888, 0.4944], ["O", 0.237, 0.5906, 0.1797], ["O", 0.2964, 0.4727, 0.3601], ["O", 0.653, 0.1997, 0.9802], ["O", 0.2476, 0.6991, 0.9253], ["O", 0.8419, 0.6443, 0.0328], ["O", 0.8409, 0.0614, 0.9459], ["Lu", 0.9459, 0.3196, 0.2993], ["O", 0.2534, 0.1003, 0.2486], ["Ga", 0.1841, 0.1267, 0.6567], ["Ga", 0.2248, 0.6923, 0.5022], ["Ga", 0.5177, 0.7528, 0.6053], ["Ga", 0.3171, 0.7648, 0.7366], ["O", 0.684, 0.0428, 0.1417], ["O", 0.737, 0.0355, 0.5748], ["O", 0.3231, 0.7438, 0.3702], ["Ga", 0.7521, 0.1086, 0.3255], ["Ga", 0.3603, 0.2185, 0.1909], ["O", 0.6979, 0.2977, 0.1894], ["Ga", 0.3188, 0.6343, 0.0468], ["O", 0.6686, 0.7515, 0.1729], ["Ga", 0.8819, 0.0891, 0.5385], ["O", 0.9118, 0.281, 0.0969], ["O", 0.2598, 0.3205, 0.1278], ["O", 0.7217, 0.5389, 0.542], ["Ga", 0.4548, 0.8267, 0.3975], ["Ga", 0.2184, 0.19, 0.3803], ["O", 0.1694, 0.7122, 0.7286], ["Ga", 0.5555, 0.6627, 0.0976], ["O", 0.0892, 0.9286, 0.2852], ["O", 0.6077, 0.4952, 0.0571], ["Lu", 0.9099, 0.8837, 0.3026], ["O", 0.6626, 0.9397, 0.827], ["O", 0.3312, 0.1523, 0.6644], ["Lu", 0.8009, 0.3673, 0.5745], ["O", 0.4213, 0.7517, 0.0849], ["Ga", 0.1564, 0.0152, 0.1647], ["O", 0.5509, 0.7012, 0.449], ["O", 0.1539, 0.5415, 0.5612], ["O", 0.5645, 0.4215, 0.8365], ["Ga", 0.79, 0.6484, 0.1839], ["O", 0.3149, 0.9245, 0.7592], ["Ga", 0.9483, 0.7627, 0.014], ["Ga", 0.9069, 0.0539, 0.0916], ["O", 0.0619, 0.1, 0.0728], ["O", 0.365, 0.2451, 0.3624], ["O", 0.2399, 0.4707, 0.7941], ["Ga", 0.043, 0.2573, 0.012], ["O", 0.3566, 0.6878, 0.5952], ["O", 0.9277, 0.4415, 0.4512], ["O", 0.0407, 0.8543, 0.9064], ["O", 0.0773, 0.7368, 0.1022], ["Ga", 0.4071, 0.0098, 0.6632]]}, "run_times": ["r²SCAN and HSE06 on the channel's crystal in our DFT code (8 atoms): 8 s on 16 vCPUs (Intel Xeon).", "melt, quench and vibrations of the glass with PET-MAD, 6 runs (120 atoms): 2,137 to 2,236 s each on 4 vCPUs (AMD EPYC).", "r²SCAN relaxation of the glass in our DFT code, 6 runs (120 atoms): 237 to 424 s each on 16 vCPUs (AMD EPYC, Intel Xeon).", "levels of the glass in our DFT code, once with HSE06 and twice with dielectric-dependent PBE0, 6 runs (120 atoms): 476 to 861 s each on 16 vCPUs (AMD EPYC, Intel Xeon).", "melt and quench of the insulator on the channel with PET-MAD, 10 runs (290 atoms): 1,416 to 2,298 s each on 16 vCPUs (AMD EPYC).", "r²SCAN relaxation of the stack in our DFT code, 10 runs (386 atoms): 205 to 427 s each on 16 vCPUs (Intel Xeon)."]}